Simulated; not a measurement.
{"formula": "FeAs4", "space_group": "C222_1", "property": "Mössbauer parameters", "of": {"nucleus": "57Fe"}, "method": {"name": "r²SCAN", "program": "dft", "known_error": "In our tests its isomer shifts missed 37 measured ones by 0.07 mm/s on average, and its splittings were typically a quarter off, but far more in FeSi, FeP and FeSe and where d orbitals are nearly degenerate."}, "notes": ["The parameters are for atoms at rest. Velocities are for the γ ray of 14.41 keV. The splitting has the sign of eQVzz, for the excited level's tabulated quadrupole moment Q of +160 mb (Stone, IAEA, INDC(NDS)-0833, 2021).", "The isomer shift is against α-iron, at room temperature, from the density at the nucleus by a straight line that is fitted to the measured shifts of 37 sites.", "The remaining notes are on the crystal's structure and ground state.", "r²SCAN puts the magnetic metals Cr, Fe and Co too low in energy beside many of their compounds, so one that has been made can seem unstable, most of all where that element is among its competing phases."], "caution": "The crystal's structure or ground state is in some doubt; see the notes after the results.", "values": {"sites": {"Fe": {"isomer_shift_mm_per_s": 0.3, "quadrupole_splitting_mm_per_s": -0.51, "Vzz_1e21_V_per_m2": -3.02, "asymmetry": 0.22, "Vzz_axis": "at 67° to its shortest bond (to As)"}}}, "structure": {"cell": {"a": 5.389, "b": 10.97, "c": 5.931}, "sites": [["Fe", "4b", 0, 0.1787, 0.25], ["As", "8c", 0.1815, 0.1881, 0.6242], ["As", "8c", 0.2189, 0.4772, 0.7022]], "relaxed_in": "r²SCAN", "starting_structure": "a calculated one from the Alexandria database"}, "ground_state": {"method": "r²SCAN", "program": "dft", "energy_above_hull_meV_per_atom": 30, "magnetic_order": "none"}, "notes_on_the_results": {"notes": ["By Löwdin's projections, Fe's d orbitals hold 7.08 electrons, and dxy + dx²−y² − (dxz + dyz)/2 − dz² is −0.13, with z along the axis of Vzz. These counts move charge from anions to cations, so they compare only between sites with like neighbours, and to about 0.03 electron. A positive imbalance makes Vzz more positive, but uneven p orbitals, which aren't counted, often outweigh it.", "The remaining notes are on the crystal's structure and ground state.", "Another structure of this formula, one built by analogy with a form of FeP₄, in space group C2/c, lies 13 meV per atom below the crystal.", "At its size, the gap in r²SCAN is typically 20 to 40% too narrow, by our tests, and can be under half the real one."]}, "run_times": {"this_property": ["r²SCAN single point with electric field gradients (10 atoms, 240 k-points): 30 s on 4 vCPUs (AMD EPYC).", "r²SCAN single point (10 atoms, 240 k-points): 40 s on 4 vCPUs (AMD EPYC).", "Together these used 4.7 vCPU-minutes."]}}